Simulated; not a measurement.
{"formula": "BaTiO3", "space_group": "P4mm", "property": "point defect", "of": {"defect": "Fe on Ti's site"}, "method": {"name": "HSE06 supercell at one k-point, with the atoms relaxed from where r²SCAN left them after a search in PBEsol, and corrected for its size, with r²SCAN's changes of energy in a larger supercell of 130 atoms", "program": "VASP 6.6.1, with our DFT code for the band gap and the permittivities, and pydefect 0.10.1 for the correction", "known_error": "Twelve levels of V to Ni in five semiconductors, none an oxide or halide, lay 0.2 eV too near the valence band on average and up to 0.75; those tests had no larger supercell and no relaxation in the hybrid. This method failed a later check on 3d metals on a host atom's site, though it would have passed without the cases in Ge. It missed 10 of 29 measured levels, and we allowed at most a fifth. With each missed one put at a band edge, it was off by 22% of the gap on average, and a guess of mid-gap by 22%. That leaves out 16 more, which it hadn't settled or hadn't been run for. Of the 14 in hosts other than Ge it missed 1, and was off by 9%, against that guess's 22%."}, "notes": ["Charges from +2 to −4 were calculated, in a supercell of 60 atoms whose images lie 9.8 Å apart. There, at one mean-value k-point, away from Γ, VASP relaxed 40 defect structures with PBEsol, and then, with r²SCAN, the best at each charge that the defect held. A relaxation stops, often at its first step in the second functional, once it is predicted to gain under 4 meV more in the first or 8 meV in the second, and that gain is counted. One that runs out of steps may have up to 50 meV left. The size correction (after Kumagai and Oba) uses a static permittivity taken as 21 to over 200 by axis. In our DFT code's perturbation theory with r²SCAN a polar vibration is imaginary, at 129i cm⁻¹, so the crystal has no static permittivity of its own, and that vibration is taken as real and very soft.", "Where Fe has a partly filled d or f shell, its levels are less sure, since its starting structures and spins come from semilocal functionals, and a hybrid too can misplace such a shell.", "Only the nearest neighbours are listed, so longer bonds may be left out.", "In such a compound of Ti, HSE06's gap may be too wide as well as too narrow, and the levels' depths err with it.", "The remaining notes are on the crystal's structure and ground state.", "The gap in r²SCAN is typically 20 to 30% too narrow, by our tests."], "caution": "Some of these results are doubtful; see the notes after them.", "structure": {"cell": {"a": 3.972, "c": 4.113}, "sites": [["Ba", "1a", 0, 0, 0], ["Ti", "1b", 0.5, 0.5, 0.4819], ["O", "1b", 0.5, 0.5, 0.0391], ["O", "2c", 0.5, 0, 0.5222]], "relaxed_in": "r²SCAN", "starting_structure": "a measured one from the Crystallography Open Database"}, "values": {"host_band_gap_eV": 3.35, "stable_charges": [2, 1, -1, -2], "transition_levels": [{"charges": "+2/+1", "above_valence_band_eV": 0.41, "below_conduction_band_eV": 2.94}, {"charges": "+1/-1", "above_valence_band_eV": 0.47, "below_conduction_band_eV": 2.88}, {"charges": "-1/-2", "above_valence_band_eV": 2.45, "below_conduction_band_eV": 0.9}], "capture_of_a_carrier": {"charge_before": -2, "captures": "hole", "zero_phonon_line_eV": 2.45, "relaxation_energy_eV": 0.9, "mean_phonon_energy_meV": 78, "huang_rhys_factor": 11.5, "classical_barrier_to_nonradiative_capture_eV": 0.67, "emission_peak_if_radiative_eV": 1.55, "emission_width_at_300_K_eV": 0.66}}, "ground_state": {"method": "r²SCAN", "program": "our DFT code", "energy_above_hull_meV_per_atom": 0, "magnetic_order": "none"}, "notes_on_the_results": {"notes": ["By its imaginary polar vibration the perfect crystal would distort at 0 K, and these numbers are for the undistorted form.", "VASP then relaxed the perfect cell and five of the defect's structures in HSE06, on the same lattice. The perfect cell's atoms moved by up to 0.02 Å, which gained 0.09 eV, and the defect's structures were given the same moves beforehand. The valence-band top is the perfect cell's highest level, moved by r²SCAN's step from its k-point to the true top. The gap of 3.35 eV is HSE06's by our DFT code on r²SCAN's structure, plus the 0.04 eV by which relaxing widened it at the cell's k-point.", "With r²SCAN, VASP also relaxed the states that are stable or nearly so in a larger supercell, of 130 atoms whose images lie 12.6 Å apart, and corrected them likewise. That changed their energies by +0.11 eV at +2, +0.07 eV at +1, 0.00 eV at 0, +0.04 eV at −1 and +0.13 eV at −2. HSE06 wasn't run in that cell, and its energies at those charges are given the same changes.", "As the Fermi level rises through the gap, the defect's charge goes from +2 to +1, then −1, then −2. (+2/+1) lies 0.41 eV above the valence-band top and 2.94 eV below the conduction-band bottom. (+1/−1) lies 0.47 eV above the valence-band top and 2.88 eV below the conduction-band bottom. It takes more than one electron at once (negative U), and there the charge 0 lies 0.16 eV higher. (−1/−2) lies 2.45 eV above the valence-band top and 0.90 eV below the conduction-band bottom.", "Counting from the valence-band top, the study from r²SCAN's energies, in HSE06's gap of 3.31 eV on r²SCAN's structure, has (+2/+1) at 0.62 eV; (+1/−1) at 1.13 eV; (−1/−2) at 2.76 eV. Not all of that study's levels are settled.", "At a charge of −2, with four unpaired electrons and 93% of the atoms' spin on one Fe, it has 6 O at 2.07 to 2.26 Å, where Ti had 6 O at 1.79 to 2.33 Å. At a charge of −1, with five unpaired electrons and 85% of the atoms' spin on one Fe, it has 5 O at 1.91 to 2.07 Å, where Ti had 5 O at 1.79 to 2.00 Å. At a charge of +1, with three unpaired electrons and 93% of the atoms' spin on one Fe, it has 5 O at 1.75 to 2.01 Å, where Ti had 5 O at 1.79 to 2.00 Å. At a charge of +2, with four unpaired electrons and 69% of the atoms' spin on one Fe, it has 5 O at 1.74 to 1.92 Å, where Ti had 5 O at 1.79 to 2.00 Å.", "The defect's own relaxation in HSE06 gained 0.22 eV at +2, 0.05 eV at +1, 0.03 eV at 0, 0.02 eV at −1 and 0.10 eV at −2.", "At a charge of −2 the defect can capture a hole from the valence-band top, which frees 2.45 eV. The atoms then move, by 1.6 amu^½ Å in mass-weighted distance, and give 0.90 eV to phonons, so the emission peaks at 1.55 eV. Of that relaxation, 0.31 eV is the correction for the cell's size, mostly for the ions' polarisation beyond it. The motion and its forces are only those within the cell. By the forces that set off that motion, the phonons' mean energy is 78 meV, and so the Huang–Rhys factor is 11. That makes the band 0.62 eV wide at half its height in the cold, and 0.66 eV at 300 K. The two states' parabolas cross 0.67 eV up, which is the classical barrier to capture without light. Any error in HSE06's gap passes into these energies. Stiff modes rule the phonons' mean energy, so the Huang–Rhys factor is a lower bound. This isn't the light of a transition within Fe's own d or f shells, which wasn't calculated. In our one test, HSE06 put the emission of C in GaN 0.6 eV too low.", "Another form of this crystal is 2 meV per atom lower, so this one may be unstable to a distortion that this supercell can't hold.", "The functionals r²SCAN and HSE06 agree that this defect can turn positive (a donor level) or negative (an acceptor level), but not on its charges: in r²SCAN it is stable at a charge of +1, −1 and −2; in HSE06 at +2, +1, −1 and −2. A level counts here however deep it is, and needn't dope the crystal. In r²SCAN a state at a disputed charge isn't counted, so that difference may not be real. Further charges may be stable in r²SCAN. The defect has no settled list of charges in DD-RSH-CAM. Of the levels that can be compared, (+1/−1) differs most: r²SCAN and HSE06 put it 34% and 14% of the way up their gaps, and differ by 20% of the gap. Levels that aren't settled in DD-RSH-CAM are left out of this comparison, and the functionals may differ more on those. These results aren't independent: each hybrid starts from r²SCAN's structures and spins and tries no other charge, and r²SCAN takes HSE06's band edges."]}, "run_times": {"this_property": ["Our DFT code, r²SCAN single point (5 atoms, 128 k-points): 5 s on 4 vCPUs (AMD EPYC).", "Our DFT code, HSE06 single point (5 atoms, 128 k-points): 11 s on 16 vCPUs (AMD EPYC).", "Our DFT code, r²SCAN single point with band energies (5 atoms, 250 k-points, bands at 4 k-points): 5 s on 4 vCPUs (AMD EPYC).", "Our DFT code, r²SCAN DFPT Γ-point phonons, permittivity and Born charges with their ground state (5 atoms, 250 k-points, further k-points of its own for the field's response): 31 s on 4 vCPUs (Intel Xeon).", "pydefect, finite-size charge corrections, 49 runs: 2 to 5 s each on 4 vCPUs, summing to 2.0 min.", "Its runs, timed or not, include those on the perfect crystal, and the semilocal search for the defect's structures."]}}